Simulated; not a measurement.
{"formula": "NiSO4·H2O", "space_group": "C2/c", "property": "the elastic constants, and the bulk, shear and Young's moduli", "method": {"name": "small strains, starting from the crystal as relaxed in LAK", "program": "VASP 6.6.1", "run_in": "LAK", "as_run": ["VASP strained the relaxed crystal, in LAK."], "in_general": "The cell is strained slightly along each independent direction, its atoms are relaxed, and the elastic constants are read from the stresses, in the ground state's own method and magnetic order. The moduli are Hill's means for a dense polycrystal at 0 K. They say how a perfect crystal gives at first, and nothing of when it yields or breaks. Our DFT code, VASP or ABINIT gives the forces and stresses, and our own scripts fit the constants to them. Outside our DFT code they also relax the atoms, and they correct VASP's stress for its cutoff."}, "notes": ["VASP strained the relaxed crystal, in LAK."], "caution": "Some of these results are doubtful; see the notes after them.", "values": {"bulk_modulus_in_GPa": null, "shear_modulus_in_GPa": null, "Young's_modulus_in_GPa": null}, "structure": {"cell": {"a": 6.87, "b": 7.607, "c": 7.444, "beta": 116.95}, "sites": [["Ni", "4c", 0.25, 0.25, 0], ["H", "8f", 0.0836, 0.0407, 0.7029], ["S", "4e", 0, 0.4057, 0.25], ["O", "4e", 0, 0.8829, 0.25], ["O", "8f", 0.0173, 0.2952, 0.0958], ["O", "8f", 0.1976, 0.4805, 0.8433]], "relaxed_in": "LAK", "starting_structure": "a measured one from the Crystallography Open Database"}, "notes_on_the_results": {"notes": ["Stiffness: no reliable result. A strained cell lies 0.2 meV per atom lower than it would if its stress were linear in the strain, so the stresses give no reliable elastic constants. That can happen where a strain lets an open shell's orbitals or spins settle into another state, or where the crystal is near an instability.", "A linear fit to the stresses all the same gives, in GPa, C₁₁ = 171, C₁₂ = 73.5, C₁₃ = 42.3, C₂₂ = 98.4, C₂₃ = 36.6, C₃₃ = 90.2, C₄₄ = 33.9, C₅₅ = 42.3, C₆₆ = 26.8, C₁₅ = −32.1, C₂₅ = −6.3, C₃₅ = −5.4, C₄₆ = 9.4 (atoms relaxed under strains of about 1%, x along a and y in the plane of a and b). Hill's mean of those gives a bulk modulus of 68.4 GPa and a shear modulus of 31.7 GPa. These numbers may be far off, and don't count as results."]}, "run_times": {"this_calculation": ["The learned potential PET-OMat, finite-difference Hessian to precondition DFT's relaxation, 9 runs (18 atoms): 9 to 15 s each on 4 vCPUs (Intel Xeon), summing to 1.9 min.", "VASP, LAK relaxation in a fixed cell for the elastic constants, 9 runs (18 atoms, 128 k-points, spin-polarised): from 8.5 min (2 steps) to 54 min (6 steps) on 32 vCPUs, summing to 3.5 h.", "Together these used 111 vCPU-hours."]}}